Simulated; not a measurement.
{"formula": "Sr3GeO", "space_group": "Pnma", "property": "point defect", "of": {"defect": "B on Ge's site"}, "method": {"name": "r²SCAN+rVV10 supercell at one k-point, searched from several starting structures in PBEsol, corrected for its size, and set against HSE06's band edges", "program": "VASP 6.6.1, with our DFT code for the band edges and the permittivity, and pydefect 0.10.1 for the correction", "known_error": "Twenty-four acceptors' levels were 0.26 eV from measured ones on average, and mostly too deep; formation energies were 0.5 eV off for Schottky and Frenkel pairs, nearly all in halides, and a like calculation of neutral oxygen vacancies was 0.8 eV off."}, "notes": ["Charges from +1 to −1 were calculated, in a supercell of 60 atoms whose images lie 10.1 Å apart. There, at one mean-value k-point, away from Γ, VASP relaxed seven defect structures with PBEsol, and then, with r²SCAN+rVV10, the best at each charge that the defect held. A relaxation stops, often at its first step in the second functional, once it is predicted to gain under 4 meV more in the first or 8 meV in the second, and that gain is counted. One that runs out of steps may have up to 50 meV left. The size correction (after Kumagai and Oba) uses a static permittivity of 25 to 28 by axis.", "O₂ is taken as no richer than at 1000 K and 1 bar, and all else is at 0 K.", "Only the nearest neighbours are listed, so longer bonds may be left out."], "caution": "Some of these results are doubtful; see the notes after them.", "values": {"host_band_gap_eV": 0.73, "stable_charges": [0, -1], "transition_levels": [{"charges": "0/-1", "above_valence_band_eV": 0.33, "below_conduction_band_eV": 0.41}], "formation_energy_with_fermi_level_at_valence_band_top_eV": {"+1": 2.46, "0": 2.44, "-1": 2.77}, "formation_energy_with_fermi_level_in_mid_gap_eV": 2.4, "growth_for_these_energies": {"favours_the_defect": "most", "chemical_potentials_from_elements_at_0_K_eV": {"B": -0.62, "Ge": -2.1}, "in_equilibrium_with": ["elemental Sr", "solid SrO from the Materials Project", "solid SrB₆ from the Materials Project"]}, "unpaired_electrons": {"0": 1, "-1": 0}, "capture_of_a_carrier": {"charge_before": 0, "captures": "electron", "zero_phonon_line_eV": 0.41, "relaxation_energy_eV": 0.2, "mean_phonon_energy_meV": 25, "huang_rhys_factor": 8.0, "classical_barrier_to_nonradiative_capture_eV": 0.05, "emission_peak_if_radiative_eV": null, "emission_width_at_300_K_eV": null}}, "structure": {"cell": {"a": 7.109, "b": 10.06, "c": 7.109}, "sites": [["Sr", "4c", 0.0073, 0.25, 0.0575], ["Sr", "8d", 0.2234, 0.0298, 0.7231], ["Ge", "4c", 0.4804, 0.25, -0.0045], ["O", "4a", 0, 0, 0]], "relaxed_in": "r²SCAN+rVV10", "starting_structure": "a measured one from the Crystallography Open Database"}, "ground_state": {"method": "r²SCAN+rVV10", "program": "our DFT code", "energy_above_hull_meV_per_atom": 0, "magnetic_order": "none"}, "notes_on_the_results": {"notes": ["Aligned by the mean electrostatic potential, HSE06's valence-band top lies 0.15 eV below r²SCAN+rVV10's, and its conduction-band bottom 0.06 eV above r²SCAN+rVV10's, whose gap is 0.52 eV with the supercell's settings. Unless it is said below, a deep level stays put while those edges move, so its depth changes by that edge's shift.", "No positive state was found to be stable in the gap (though the crossing (+1/0) lies only 0.01 eV inside the valence band).", "At a charge of −1, it has 8 Sr at 2.95 to 3.60 Å, where Ge had 9 Sr at 3.18 to 3.77 Å (of which 1 Sr is now 4.06 Å away). At a charge of 0, with one unpaired electron and 52% of the atoms' spin on one B, it has 8 Sr at 3.03 to 3.59 Å, where Ge had 9 Sr at 3.18 to 3.77 Å (of which 1 Sr is now 4.18 Å away), and lies 0.3 Å off the site.", "At a charge of 0 the defect can capture an electron from the conduction-band bottom, which frees 0.41 eV. The atoms then move, by 2.1 amu^½ Å in mass-weighted distance, and give 0.20 eV to phonons, so the emission peaks at 0.21 eV. Of that relaxation, 0.09 eV is the correction for the cell's size, mostly for the ions' polarisation beyond it. The motion and its forces are only those within the cell. By the forces that set off that motion, the phonons' mean energy is 25 meV, and so the Huang–Rhys factor is 8.0. That makes the band 0.17 eV wide at half its height in the cold, and 0.25 eV at 300 K. The two states' parabolas cross 0.05 eV up, which is the classical barrier to capture without light. Any error in HSE06's gap passes into these energies. Stiff modes rule the phonons' mean energy, so the Huang–Rhys factor is a lower bound. By these energies so much of what the capture frees goes to phonons that it would hardly give light, so its peak and width are only for information. In our tests in GaN, this method's emission peaks were 0.15 to 0.9 eV too low.", "The remaining notes are on the crystal's structure and ground state.", "At its size, the gap in r²SCAN+rVV10 is typically 20 to 40% too narrow, by our tests, and can be under half the real one."]}, "run_times": {"this_property": ["Our DFT code, r²SCAN single point, 2 runs (20 atoms): 15 s (24 k-points) and 24 s (72 k-points) on 4 vCPUs (AMD EPYC).", "Our DFT code, r²SCAN single point with band energies (20 atoms, 54 k-points, bands at 74 k-points): 22 s on 16 vCPUs (AMD EPYC).", "Our DFT code, r²SCAN single point with band energies, 2 runs (20 atoms): 18 s (32 k-points, bands at 4 k-points) and 21 s (54 k-points, bands at 5 k-points) on 4 vCPUs (AMD EPYC).", "Our DFT code, HSE06 single point (20 atoms, 32 k-points): 92 s on 32 vCPUs (AMD EPYC).", "Our DFT code, r²SCAN DFPT Γ-point phonons, permittivity and Born charges with their ground state (20 atoms, 72 k-points): 42 min on 16 vCPUs (AMD EPYC).", "Our DFT code, r²SCAN DFPT permittivity and Born charges with their ground state (20 atoms, 294 k-points, further k-points of its own for the field's response): 8.3 min on 16 vCPUs (AMD EPYC).", "pydefect, finite-size charge corrections, 9 runs: 2 to 3 s each on 4 vCPUs (AMD EPYC), summing to 21 s.", "Its runs, timed or not, include those on the perfect crystal, and any on an element, but not those behind its hull of competing phases."]}}